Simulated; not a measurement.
{"formula": "RbCu2ZrCl8", "space_group": "P-1", "property": "effective masses", "method": {"name": "r²SCAN+rVV10 without spin–orbit coupling or phonons, as the bare bands' conductivity masses, averaged over each edge's carriers at 300 K", "program": "The DFT code and BoltzTraP2 26.3.1"}, "notes": ["A carrier's mass is the harmonic mean over directions.", "The distance to the next band is the least at one k-point, among the states within 0.1 eV of the edge.", "The moments are held in their order, which a real crystal may have lost at 300 K. Another order, even of nearly the same energy, can halve or double a heavy mass.", "Values are capped at 50 mₑ. A heavier mass is only rough, and the interpolation's noise can make it far too light.", "The remaining notes are on the crystal's structure and ground state.", "r²SCAN binds monovalent Cu in halides too weakly against divalent Cu and the metal, by 0.3 to 0.5 eV for each Cu atom in our tests against measurement. So it makes the real CuCl, CuBr and CuI unstable, and halides with less Cu too stable.", "Without a U, the gap in r²SCAN+rVV10 of a compound with moments on an open d shell can be several times too narrow.", "r²SCAN+rVV10 can choose the wrong magnetic order, or give one to a crystal that really has none."], "caution": "Some of these results are doubtful; see the notes after them.", "structure": {"cell": {"a": 6.096, "b": 6.575, "c": 8.311, "alpha": 75.34, "beta": 79.97, "gamma": 85.4}, "sites": [["Rb", "1a", 0, 0, 0], ["Cu", "2i", 0.4835, 0.5236, 0.8179], ["Zr", "1g", 0, 0.5, 0.5], ["Cl", "2i", 0.0921, 0.5245, 0.778], ["Cl", "2i", 0.1673, 0.8345, 0.3627], ["Cl", "2i", 0.3626, 0.3045, 0.4422], ["Cl", "2i", 0.484, 0.2396, 0.0287]], "relaxed_in": "r²SCAN+rVV10", "starting_structure": "a calculated one from the Alexandria database"}, "values": {"electron_mass_mₑ": 14, "electron_masses_by_direction_mₑ": {"at 4° from b": 5.6, "at 14° from [10−1]": 36, "at 25° from [101]": "over 50"}, "electron_density_of_states_mass_mₑ": 8.4, "effective_density_of_conduction_states_at_300_K_per_cm3": 6.1e+20, "distance_to_the_next_conduction_band_of_its_spin_eV": 1.78, "hole_mass_mₑ": 23, "hole_masses_by_direction_mₑ": {"at 2° from c": 11, "at 6° from the normal to the bc plane": 27, "at 8° from the normal to the ac plane": "over 50"}, "hole_density_of_states_mass_mₑ": 12, "effective_density_of_valence_states_at_300_K_per_cm3": 1.1e+21, "distance_to_the_next_valence_band_of_its_spin_eV": 0.27}, "ground_state": {"method": "r²SCAN+rVV10", "program": "dft", "energy_above_hull_meV_per_atom": 40, "magnetic_order": "antiferromagnetic"}, "notes_on_the_results": {"notes": ["Electrons: 5.61 mₑ at 4° from b, 36.2 at 14° from [10−1] and 99 at 25° from [101], with a harmonic mean of 13.9. Their density-of-states mass, with all bands and valleys, is 8.40 mₑ. At the edge's own wavevector, the next band of its spin lies 2.07 eV higher. Among the states within 0.1 eV of the edge, that vertical distance falls to about 1.78 eV.", "Holes: 11.4 mₑ at 2° from c, 27.4 at 6° from the normal to the bc plane and 160 at 8° from the normal to the ac plane, with a harmonic mean of 22.9. Their density-of-states mass, with all bands and valleys, is 12.3 mₑ. At the edge's own wavevector, the next band of its spin lies 0.38 eV lower. Among the states within 0.1 eV of the edge, that vertical distance falls to about 0.27 eV.", "The gap of these bands, 0.46 eV, is well under HSE06's, 1.06, but HSE06 can overstate the gaps of such compounds, so either may be the nearer.", "The magnetic cell is twice as large as the crystal's primitive cell. That folds the bands, so the next band can be the same one, brought from another wavevector."], "on_the_method": {"known_error": "We have no test on magnets or on bands as narrow as its electrons' and holes', whose masses depend strongly on the functional, and whose real carriers often hop as small polarons."}}, "run_times": {"this_property": ["r²SCAN+rVV10 single point with band energies, 5 runs (24 atoms, 60 k-points, spin-polarised): from 42 s (bands at 1 k-point) to 5.0 min (bands at 275 k-points) on 16 vCPUs (Intel Xeon), summing to 14 min.", "BoltzTraP2, band interpolation and Boltzmann transport (24 atoms, 8 bands, 281 irreducible k-points): 3 s on 4 vCPUs (Intel Xeon).", "Together these used 3.7 vCPU-hours."]}}